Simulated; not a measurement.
{"formula": "Pd8Al2S", "space_group": "C2/m", "property": "orbital make-up of the electronic states", "method": {"name": "r²SCAN, with Löwdin's projections of the states", "program": "our DFT code", "known_error": "In our tests on 61 crystals, our DFT code and VASP agreed within 0.05 eV on a centre and 1 point on a share nine times in ten, but another choice of orbitals often changes a share by 10 to 60% of itself, and typically moves a centre by 0.1 eV, or by 0.3 for an early metal's d and 0.7 for a metal's p."}, "notes": ["Our DFT code projects the states on free atoms' orbitals, made orthogonal by Löwdin's method, and our own script averages over energy, so counts and shares are approximate.", "A shell's centre is the mean energy of the middle 80% of its filled states, over all its element's atoms, and its marks are the means around their 10% and 90% points. Its count includes its share of the bonds, so a formally empty shell has one too.", "Energies are from the Fermi level, and states are counted down to −12 eV, or −17 for Al 3p and S 3p. A shell may have gaps between its marks, so its centre is a mean and needn't be a level. Weight in a distant band can pull a mark far out, and the centre too.", "Densities of states are of both spins, and are converged to about 5%, except beside narrow peaks and in dips. Those at the Fermi level are averaged over about 0.1 eV, so beside a steep edge they take in its tail.", "The rest of the states lies in shells that aren't named, such as most elements' outer s, or in no orbital, as between the atoms. Most metals' empty p shells aren't projected on, so their neighbours' counts and shares take in part of that weight."], "structure": {"cell": {"a": 14.928, "b": 4.163, "c": 5.5, "beta": 107.52}, "sites": [["Pd", "4i", 0.0989, 0, 0.4322], ["Pd", "4i", 0.1537, 0, 0.9545], ["Pd", "4i", 0.2911, 0, 0.7043], ["Pd", "4i", 0.4753, 0, 0.2302], ["Al", "4i", 0.3162, 0, 0.2858], ["S", "2a", 0, 0, 0]], "relaxed_in": "r²SCAN", "starting_structure": "a calculated one from the Alexandria database"}, "values": {"filled_shells": {"Pd 4d": {"electrons_per_atom": 9.3, "centre_eV": -2.96, "lower_mark_eV": -5.1, "upper_mark_eV": -1.2}, "Al 3p": {"electrons_per_atom": 2.0, "centre_eV": -3.88, "lower_mark_eV": -5.9, "upper_mark_eV": -0.9}, "S 3p": {"electrons_per_atom": 4.3, "centre_eV": -6.08, "lower_mark_eV": -7.4, "upper_mark_eV": -1.3}}, "states_at_the_fermi_level_per_eV_per_atom": 0.38, "mean_states_per_eV_per_atom_in_ranges_from_the_fermi_level": {"−1.5 to 0 eV": 0.9, "−0.3 to 0 eV": 0.36, "0 to 0.3 eV": 0.34, "0 to 1.5 eV": 0.29}, "shares_at_the_fermi_level_percent": {"Pd 4d": 56, "Al 3p": 16, "S 3p": 12, "the rest": 16}, "states_at_the_fermi_level_per_eV_per_atom_of_its_element": {"Pd 4d": 0.29, "Al 3p": 0.33, "S 3p": 0.51}}, "ground_state": {"method": "r²SCAN", "program": "our DFT code", "energy_above_hull_meV_per_atom": 32, "magnetic_order": "none"}, "notes_on_the_results": {"notes": ["Within 1.5 eV of the Fermi level the density of states, per eV and atom and averaged over about 0.1 eV, is highest (1.86) at the lower end of that range. Within 1.5 eV of the Fermi level it is lowest (0.23) at +1.20 eV."]}, "run_times": {"this_property": ["Our DFT code, r²SCAN single point with density of states (11 atoms, 567 k-points, 3,757-point k-mesh for the density of states): 70 s on 16 vCPUs (AMD EPYC)."]}}